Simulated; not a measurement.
{"formula": "Ag2BeSnS4", "space_group": "I-42m", "property": "refractive index and optical absorption", "method": {"name": "r²SCAN by independent particles, moved to HSE06's gap, without excitons, local fields, phonons or spin–orbit coupling", "program": "dft", "known_error": "In our tests on 54 crystals with direct gaps over 1.2 eV, it missed the refractive index measured below the gap by 3% on average, while Abbe numbers were about a quarter too high, and absorption near the edge was often only half the measured."}, "notes": ["The onsets share the error of HSE06's gap. In our tests on 80 compounds of Cu or Ag, HSE06 missed the measured gap by 0.35 eV on average, and was usually too narrow.", "The remaining notes are on the crystal's structure and ground state.", "r²SCAN puts Cu's and Ag's filled d levels too high, so such a compound's gap is typically 0.6 to 1.1 eV too narrow, and can close."], "structure": {"cell": {"a": 5.25, "c": 12.269}, "sites": [["Ag", "4d", 0, 0.5, 0.25], ["Be", "2a", 0, 0, 0], ["Sn", "2b", 0, 0, 0.5], ["S", "8i", 0.2258, 0.2258, 0.108]], "relaxed_in": "r²SCAN", "starting_structure": "a calculated one, made by putting other elements into a structure from the Materials Project or the Crystallography Open Database and relaxing it with the learned potential PET-OMat"}, "values": {"refractive_index_at_long_wavelengths": 2.5, "electronic_permittivity": 6.26, "refractive_index_at_589_nm": 2.66, "refractive_index_at_589_nm_by_polarisation": {"across c": 2.59, "along c": 2.8}, "birefringence_at_long_wavelengths": 0.059, "birefringence_at_589_nm": 0.207, "abbe_number": null, "onset_of_direct_absorption_at_1_per_μm_eV": 1.48, "onset_above_band_gap_eV": 0.03, "onset_of_direct_absorption_at_10_per_μm_eV": 3.19, "direct_absorption_at_589_nm_per_μm": 4.1, "efficiency_of_an_ideal_solar_cell_0.5_μm_thick_by_direct_absorption_percent": 30.7}, "ground_state": {"method": "r²SCAN", "program": "dft", "energy_above_hull_meV_per_atom": 36, "magnetic_order": "none"}, "notes_on_the_results": {"notes": ["Every transition is moved up by 0.66 eV, which makes the least direct gap 1.45 eV, as in HSE06. That is also its band gap.", "The transition across r²SCAN's least direct gap, at Γ, is allowed: its Kane energy 2|p|²/m is 2.15 eV, as a mean over polarisations (3.2 across c and 0.00 along c). That is summed over the 2 transitions within about 0.03 eV of the lowest.", "Some polarisation reaches 1 per μm at 1.46 eV, and at 2.00 eV all of them do, a spread of 0.53 eV. By axis, it is first reached at 1.46 eV across c and 2.00 eV along c.", "Up to 8 eV, the mean ε₂, smoothed, has 5 peaks, of which the lowest in energy and the most prominent are 1.6 at 2.6 eV, 6.9 at 5.0 eV, 7.6 at 5.7 eV and 8.7 at 7.0 eV.", "Light of 589 nm lies above the direct gap, so the index there is the real part of a complex one, which we haven't tested and which can change fast with the wavelength. The mean index doesn't rise from 656 nm to 486, where it is 2.65 and 2.63, so it has no Abbe number.", "Sunlight (AM1.5G) offers 30.7 mA/cm² above the band gap of 1.45 eV, of which a film 500 nm thick on a mirror, with no reflection at its front, absorbs 28.8. With only the radiative loss of a perfect absorber with that gap, a film's efficiency would be 30.7%."]}, "run_times": {"this_property": ["HSE06 single point with band energies (8 atoms, 75 k-points, bands at 2 k-points): 20 s on 16 vCPUs (AMD EPYC).", "r²SCAN single point with independent-particle optics, 2 runs (8 atoms, 200 k-points): 12 s (1 k-point for the optics, 12 empty bands) and 2.3 min (33 empty bands) on 4 vCPUs (AMD EPYC).", "Together these used 15 vCPU-minutes."]}}